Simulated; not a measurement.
{"defect": "a vacancy of C", "place": "1.3 Å into the 4H-SiC from interface 1, the Si face, (0001), of 4H-SiC under nitrided SiO₂", "stack": "nitrided SiO₂ on the polar faces of 4H-SiC", "series": ["the C vacancy in a stack of nitrided SiO₂ on the polar faces of 4H-SiC, by its depth at interface 1, the Si face, (0001), of 4H-SiC under nitrided SiO₂"], "model": "The clean cell has 283 atoms and is 11.1 × 11.1 Å in the plane. It repeats 15 Å of 4H-SiC and 12 Å of amorphous SiO₂, with no vacuum. In the plane the 4H-SiC has r²SCAN's lattice constant (a = 3.078 Å). The film is one small, fully bonded network of about 2.3 g/cm³, which stands in for the glass. It has five N atoms near interface 1, but its band edges and permittivity are taken as the pure oxide's. Interface 1 has six Si–O and five Si–N bonds to the film, with one C adatom on three Si. Interface 2 has three C–Si and three C–O bonds to the film, with eight threefold N atoms in place of C. The cell is one of 48 networks that were annealed by switching bonds under a model of springs, with three H atoms on chosen sorts of site. The learned potential PET-MAD relaxed the lowest, and r²SCAN chose among eight for a low energy, a clean gap, a small field in the channel and a usual density. The cell was aged until 47 anneals and pushes with PET-MAD proposed nothing that r²SCAN put 0.01 eV lower. r²SCAN then relaxed its atoms and its period. A real interface has many local structures, and this is only one.", "method": "Plane-wave PAW DFT in our DFT code, with waves that fade out about a cutoff of 510 eV and end at 561, the one k-point (¼, ¼, ¼) and 0.01 eV of Gaussian smearing. The meta-GGA r²SCAN and the screened hybrid HSE06 each relaxed all the atoms, at a fixed lattice. The learned potential PET-MAD, which knows no charge, relaxed 84 starts near this site and proposed 32 forms. Rough neutral single points, and then the relaxed states' orbitals, suggested which charges could be stable with the Fermi level between about -1.6 and 4.7 eV on HSE06's scale below. No charge past ±4 was tried, nor past ±2 in a cell that differs from the clean one only by an O atom or an added H. r²SCAN relaxed the likeliest forms, and some that were built by rule, with the charge +4, +3, +2, +1, 0, −1 or −2. In each charge that it held, it also relaxed any new form among the lowest two that another learned potential found from those forms and 32 or more distortions. That search had two rounds, whose starts and forms are counted together, repeats included. The second had more and other distortions, and handed up to twice as many forms to r²SCAN. HSE06 relaxed the lowest of them and further starts, with the charge +2, +1, 0, −1 or −2. Each charge's lowest state was then solved again, in every functional, with a free spin and a search for lower electronic states. A charge counts only if it stays at the defect. Its periodic images are removed by this study's own solution of Komsa and Pasquarello's model, with a Gaussian charge and a fitted dipole between layers of calculated permittivity, lined up at the far atoms. As a check, HSE06 relaxed each state again in a cell of twice the area, without that search. A layer's band edges are calculated apart, in the same functional on a k-mesh, and lined up by the potential at its inner atoms. They are the bulk material's, and lack a thin layer's confinement, though a monolayer's are those of the lone sheet. A crystal's have r²SCAN's shift from spin–orbit coupling, which nothing else has, and a glass's lie in the tails of its bands. No energy has vibrations or temperature.", "known_errors": "Against 10 measured levels of dangling bonds at Si and SiC under SiO₂, HSE06 was 0.58 eV off on average (28% of the gap). That failed our check, as it did no better between like cases than predicting no change. On Si its +1/0 levels were on average 0.31 eV too low (28%), and its 0/−1 levels 0.13 eV too high (12%). On SiC those of a C adatom over a second-layer C, which may not be the measured centre, were 2.01 eV too high (62%). On the hollow site, which was tried afterwards, its +1/0 level was 0.43 eV too low (13%), and its 0/−1 level 0.92 eV too high (28%). Against 46 measured levels of main-group defects in bulk crystals, placed in the middle of such stacks' channels, HSE06 gave a value for 43, and was 0.13 eV off on average (7% of the gap). That missed our marks, but beat predicting no change between like cases. Against 24 measured levels of transition metals placed likewise, HSE06 was 0.18 eV off on average (13% of the gap). That passed our check. Against 9 measured levels in insulators, which are less surely assigned, HSE06 gave a value for 7, and was 0.54 eV off on average (8% of the insulator's calculated gap), mostly too low. That missed our marks, but beat predicting no change between like cases. Against 36 measured valence offsets at insulators, HSE06 was 0.73 eV off on average (36% of their size), mostly too low. That missed our marks, but beat predicting no change between like cases. HSE06's isotropic hyperfine couplings were a median of 22% from 9 measured ones. That missed our marks, but beat predicting no change between like cases. A 4×4 k-mesh moved r²SCAN's formation energies of seven defects by up to 0.03 eV (about 1%) in a stack on Si that is 12 Å wide, and a Si vacancy's by 0.18 eV (about 5%) in one of 11 Å. The search for forms had one round unless the method says two, and it can miss a lower one, above all in a glass. After one round, a harder search put some charge over 0.1 eV lower in r²SCAN in 18 of 70 random defects, by 0.55 eV on average (19% of those formation energies) and up to 1.3. After two, a third round did so in 8 of 50 others, by 0.47 eV on average (23% of those formation energies) and up to 1.0. A state with fewer than two unpaired electrons had our DFT code's light search for lower electronic states, and its standard one lowered none of 180 such states. In 139 defects, VASP's r²SCAN levels on the same structures differed by 0.02 eV on average (0.8% of the first layer's HSE06 gap).", "notes": ["In HSE06's charge +2 and +1 a neighbouring O has moved into the vacant site and left its own, which makes another defect. So a level between such a charge and another joins two different defects."], "conventions": "Edges, levels and orbitals count from each functional's own valence edge of 4H-SiC, where that layer comes nearest to the defect. A formation energy has the Fermi level there, and exchanges atoms with graphite. A solid element has its r²SCAN structure, a dense k-mesh, and no spin unless it's Cr, Mn, Fe, Co or Ni. Atoms keep their numbers in the clean stack. The near atoms' places count from the defect's centre, with z across the layers. Each is at its periodic image nearest that, so a bond may cross the cell's edge. An IAO charge is an atom's charge in our DFT code's intrinsic atomic orbitals. A distortion includes any shift of whole layers against each other, which so small a cell can exaggerate.", "the_site_in_the_clean_stack_in_HSE06": {"atoms": [{"atom": "C156", "bonds_angstrom": ["Si 1.872", "Si 1.884", "Si 1.905", "Si 1.933"], "bond_angles_degrees": [106.7, 108.5, 108.8, 109.2, 111.5, 112.0], "iao_charge": -1.09}], "distances_between_its_neighbours_angstrom": [3.01, 3.06, 3.09, 3.13, 3.13, 3.17]}, "band_edges_eV": {"HSE06": {"4H-SiC": {"valence": 0.0, "conduction": 3.13}, "amorphous SiO₂": {"valence": -2.55, "conduction": 4.93}}, "HISS": {"4H-SiC": {"valence": 0.0, "conduction": 3.67}, "amorphous SiO₂": {"valence": -2.92, "conduction": 5.62}}, "TASK": {"4H-SiC": {"valence": 0.0, "conduction": 2.96}, "amorphous SiO₂": {"valence": -2.38, "conduction": 6.12}}, "r²SCAN": {"4H-SiC": {"valence": 0.0, "conduction": 2.6}, "amorphous SiO₂": {"valence": -2.11, "conduction": 4.25}}, "G₀W₀ from HSE06, in the bulk crystal, on HSE06's scale, with no like correction to the defect's levels": {"known_error": "G₀W₀'s edges aren't shown to be better than the hybrids'. It has no vertex terms or vibrations, its gap of Si is 1.41 eV, or 26% over the 1.12 measured at room temperature, and a start from r²SCAN made seven crystals' gaps 6 to 15% narrower.", "4H-SiC": {"valence": -0.68, "conduction": 3.01}}}, "lowest held charges as the Fermi level rises through the gap of 4H-SiC": {"HSE06": ["+2", "+1", "0", "−1", "−2"], "HISS": ["+2", "+1", "0", "−1", "−2"], "TASK": ["+2", "+1", "0", "−1", "−2"], "r²SCAN": ["+2", "+1", "0", "−1"]}, "charge_transition_levels": [{"charges": "+2/+1", "eV": {"HSE06": 1.61, "HISS": 1.96, "TASK": 1.38, "r²SCAN": 1.17}, "against 4H-SiC": {"in the gap": ["HSE06", "HISS", "TASK", "r²SCAN"]}, "in_HSE06": {"both_charges_can_be_the_lowest": true, "mass_weighted_distortion_angstrom_root_u": 2.3, "from the edges of 4H-SiC, eV": {"over_valence": 1.61, "under_conduction": 1.52}, "from the edges of amorphous SiO₂, eV": {"over_valence": 4.16, "under_conduction": 3.31}, "at the fixed atoms of charge +2": {"vertical_level_eV": 2.28, "relaxation_energy_eV": 0.67}, "at the fixed atoms of charge +1": {"vertical_level_eV": 0.68, "relaxation_energy_eV": 0.93}, "eV in a cell of twice the area": 1.59}}, {"charges": "+1/0", "eV": {"HSE06": 1.9, "HISS": 2.4, "TASK": 1.5, "r²SCAN": 1.57}, "against 4H-SiC": {"in the gap": ["HSE06", "HISS", "TASK", "r²SCAN"]}, "in_HSE06": {"both_charges_can_be_the_lowest": true, "mass_weighted_distortion_angstrom_root_u": 11.5, "note": "The two charges differ in their bonds, so the distortion and any relaxation energy include that rebonding, which may have a barrier.", "from the edges of 4H-SiC, eV": {"over_valence": 1.9, "under_conduction": 1.24}, "from the edges of amorphous SiO₂, eV": {"over_valence": 4.44, "under_conduction": 3.03}, "at the fixed atoms of charge +1": {"vertical_level_eV": 2.72, "relaxation_energy_eV": 0.82}, "at the fixed atoms of charge 0": {"vertical_level_eV": 0.64, "relaxation_energy_eV": 1.26}, "eV in a cell of twice the area": 1.93}}, {"charges": "0/−1", "eV": {"HSE06": 2.81, "HISS": 3.21, "TASK": 2.61, "r²SCAN": 2.38}, "against 4H-SiC": {"in the gap": ["HSE06", "HISS", "TASK", "r²SCAN"]}, "in_HSE06": {"both_charges_can_be_the_lowest": true, "mass_weighted_distortion_angstrom_root_u": 1.8, "from the edges of 4H-SiC, eV": {"over_valence": 2.81, "under_conduction": 0.33}, "from the edges of amorphous SiO₂, eV": {"over_valence": 5.35, "under_conduction": 2.12}, "at the fixed atoms of charge 0": {"vertical_level_eV": 3.36, "relaxation_energy_eV": 0.56}, "at the fixed atoms of charge −1": {"vertical_level_eV": 2.18, "relaxation_energy_eV": 0.63}, "eV in a cell of twice the area": 2.82}}, {"charges": "−1/−2", "eV": {"HSE06": 3.12, "HISS": 3.63, "TASK": 2.63, "r²SCAN": 2.69}, "against 4H-SiC": {"in the gap": ["HSE06", "HISS", "TASK"], "over the conduction edge": ["r²SCAN"]}, "in_HSE06": {"both_charges_can_be_the_lowest": true, "note": "The two charges differ in their bonds, so the distortion and any relaxation energy include that rebonding, which may have a barrier.", "from the edges of 4H-SiC, eV": {"over_valence": 3.12, "under_conduction": 0.01}, "from the edges of amorphous SiO₂, eV": {"over_valence": 5.67, "under_conduction": 1.8}, "at the fixed atoms of charge −2": {"vertical_level_eV": 2.26, "relaxation_energy_eV": 0.86}, "eV in a cell of twice the area": 3.04}}], "U = E(q+1) + E(q−1) − 2E(q), in eV, by q": {"+1": {"HSE06": 0.28, "HISS": 0.43, "TASK": 0.12, "r²SCAN": 0.4}, "0": {"HSE06": 0.91, "HISS": 0.81, "TASK": 1.11, "r²SCAN": 0.81}, "−1": {"HSE06": 0.32, "HISS": 0.43, "TASK": 0.02, "r²SCAN": 0.31}}, "charge_states": [{"charge": "+2", "formation_energy_eV": {"HSE06": 0.61, "HISS": 0.18, "r²SCAN": 1.44}, "in_HSE06": {"net_spin_moment_mu_B": 0, "atoms": [{"atom": "Si174", "bonds_angstrom": {"O255": 1.866, "C161": 1.877, "C162": 1.891, "Si195": 2.482}, "bond_angles_degrees": [81.8, 100.5, 108.7, 112.4, 118.0, 128.3], "iao_charge": 0.89, "iao_charge_in_the_clean_stack": 1.27}, {"atom": "Si141", "bonds_angstrom": {"O255": 1.826, "C131": 1.842, "C124": 1.846, "C128": 1.856}, "bond_angles_degrees": [100.9, 106.7, 109.1, 112.1, 113.2, 113.9], "iao_charge": 1.21, "iao_charge_in_the_clean_stack": 1.06}, {"atom": "Si172", "bonds_angstrom": {"N185": 1.721, "C165": 1.843, "C151": 1.855, "O255": 1.871}, "bond_angles_degrees": [100.8, 102.6, 108.5, 109.7, 113.1, 120.4], "iao_charge": 1.32, "iao_charge_in_the_clean_stack": 1.17}, {"atom": "Si171", "bonds_angstrom": {"N189": 1.688, "C155": 1.794, "C153": 1.805}, "bond_angles_degrees": [117.1, 117.6, 123.8], "iao_charge": 1.26, "iao_charge_in_the_clean_stack": 1.16}, {"atom": "Si195", "bonds_angstrom": {"O238": 1.595, "N185": 1.767, "N189": 1.805, "Si174": 2.482}, "bond_angles_degrees": [98.1, 102.9, 106.4, 108.7, 116.1, 123.0], "iao_charge": 1.27, "iao_charge_in_the_clean_stack": 1.66}, {"atom": "O255", "bonds_angstrom": {"Si141": 1.826, "Si174": 1.866, "Si172": 1.871}, "bond_angles_degrees": [110.5, 117.4, 119.4], "iao_charge": -0.8, "iao_charge_in_the_clean_stack": -0.89}], "distances_across_the_defect_angstrom": {"Si174–Si172": 3.07, "Si174–Si141": 3.15, "Si141–Si172": 3.19, "Si174–Si171": 3.45, "Si172–Si171": 3.63, "Si141–Si171": 3.7}, "new_bonds_angstrom": {"Si141–O255": 1.83, "Si172–O255": 1.87, "Si174–Si195": 2.48}, "broken_bonds_angstrom": {"Si195–O255": 2.88}, "largest_move_of_a_host_atom_angstrom": {"within 5 Å": 2.81, "beyond": 0.29}, "localised_orbitals": [{"eV": 2.04, "spin": "both", "filling": 0.0, "share_on_the_near_atoms": 0.63, "largest_shares": {"Si171": 0.22, "Si174": 0.07, "O255": 0.06, "C155": 0.05}}, {"eV": 3.0, "spin": "both", "filling": 0.0, "share_on_the_near_atoms": 0.45, "largest_shares": {"Si174": 0.12, "Si171": 0.07, "Si166": 0.05, "Si195": 0.05}}], "included_correction_for_periodic_images_eV": 0.39, "near_atoms_angstrom": {"O255": [-0.01, 0.24, -0.18], "Si174": [1.63, 0.46, 0.67], "Si172": [-1.32, 1.31, 0.62], "Si141": [0.0, 0.05, -2.0], "Si171": [-0.52, -2.22, 0.88], "N185": [-1.17, 0.83, 2.27], "Si195": [0.27, -0.11, 2.67], "C161": [2.91, -0.78, 0.09], "C128": [1.27, -1.21, -2.47], "C162": [2.12, 2.18, 0.04], "C124": [-1.71, -0.47, -2.49], "C165": [-2.97, 0.81, -0.02], "C153": [-2.13, -2.26, 0.06], "N189": [-0.3, -1.82, 2.5], "C131": [0.44, 1.76, -2.52], "C151": [-0.82, 3.02, 0.1], "C155": [0.85, -3.03, 0.04], "O238": [0.82, 0.03, 4.16]}}, "change of HSE06's formation energy in a cell of twice the area, eV": -0.02, "higher_forms_without_the_electronic_search": {"r²SCAN": [{"eV_higher": 0.88, "net_spin_moment_mu_B": 0}]}}, {"charge": "+1", "formation_energy_eV": {"HSE06": 2.22, "HISS": 2.14, "r²SCAN": 2.61}, "in_HSE06": {"net_spin_moment_mu_B": 1, "atoms": [{"atom": "Si174", "bonds_angstrom": {"O255": 1.879, "C161": 1.885, "C162": 1.928, "Si195": 2.459}, "bond_angles_degrees": [85.3, 94.3, 106.9, 115.1, 117.1, 131.5], "iao_charge": 0.81, "iao_charge_in_the_clean_stack": 1.27}, {"atom": "Si141", "bonds_angstrom": {"O255": 1.769, "C131": 1.841, "C124": 1.85, "C128": 1.865}, "bond_angles_degrees": [98.0, 107.6, 111.0, 111.6, 113.4, 114.4], "iao_charge": 1.22, "iao_charge_in_the_clean_stack": 1.06}, {"atom": "Si172", "bonds_angstrom": {"N185": 1.731, "O255": 1.812, "C165": 1.848, "C151": 1.861}, "bond_angles_degrees": [98.7, 103.6, 108.4, 109.9, 112.7, 122.2], "iao_charge": 1.32, "iao_charge_in_the_clean_stack": 1.17}, {"atom": "Si171", "bonds_angstrom": {"N189": 1.723, "C155": 1.836, "C153": 1.872}, "bond_angles_degrees": [111.9, 116.0, 119.4], "iao_charge": 0.95, "iao_charge_in_the_clean_stack": 1.16}, {"atom": "Si195", "bonds_angstrom": {"O238": 1.615, "N185": 1.782, "N189": 1.795, "Si174": 2.459}, "bond_angles_degrees": [96.6, 105.4, 106.3, 112.1, 115.1, 120.5], "iao_charge": 1.24, "iao_charge_in_the_clean_stack": 1.66}, {"atom": "O255", "bonds_angstrom": {"Si141": 1.769, "Si172": 1.812, "Si174": 1.879}, "bond_angles_degrees": [111.3, 119.5, 124.7], "iao_charge": -0.8, "iao_charge_in_the_clean_stack": -0.89}], "distances_across_the_defect_angstrom": {"Si174–Si172": 3.05, "Si174–Si141": 3.15, "Si141–Si172": 3.17, "Si174–Si171": 3.21, "Si172–Si171": 3.49, "Si141–Si171": 3.62}, "new_bonds_angstrom": {"Si141–O255": 1.77, "Si172–O255": 1.81, "Si174–Si195": 2.46}, "broken_bonds_angstrom": {"Si195–O255": 2.97}, "largest_move_of_a_host_atom_angstrom": {"within 5 Å": 2.87, "beyond": 0.35}, "hirshfeld_spins": {"Si171": 0.33, "Si174": 0.13, "Si195": 0.08, "O255": 0.07}, "hyperfine_couplings_MHz": [{"atom": "Si171", "isotope": "Si-29", "isotropic": -280.0, "principal_values": [-387.9, -226.8, -225.1]}, {"atom": "Si174", "isotope": "Si-29", "isotropic": -76.4, "principal_values": [-99.7, -66.2, -63.5]}, {"atom": "O255", "isotope": "O-17", "isotropic": -82.3, "principal_values": [-99.4, -74.3, -73.2]}, {"atom": "Si195", "isotope": "Si-29", "isotropic": 32.9, "principal_values": [26.8, 34.1, 37.8]}], "localised_orbitals": [{"eV": 0.99, "spin": "up", "filling": 1.0, "share_on_the_near_atoms": 0.8, "largest_shares": {"Si171": 0.3, "Si174": 0.11, "O255": 0.08, "Si195": 0.07}}, {"eV": 2.55, "spin": "down", "filling": 0.0, "share_on_the_near_atoms": 0.69, "largest_shares": {"Si171": 0.2, "Si174": 0.14, "O255": 0.06, "Si195": 0.06}}], "included_correction_for_periodic_images_eV": 0.1, "near_atoms_angstrom": {"O255": [-0.01, 0.39, -0.26], "Si174": [1.61, 0.43, 0.68], "Si172": [-1.31, 1.31, 0.61], "Si141": [0.0, 0.09, -2.01], "Si171": [-0.42, -2.06, 0.88], "N185": [-1.16, 0.75, 2.25], "Si195": [0.26, -0.25, 2.62], "C161": [2.92, -0.79, 0.08], "C128": [1.27, -1.2, -2.47], "C162": [2.12, 2.17, 0.03], "C124": [-1.7, -0.45, -2.49], "C153": [-2.1, -2.25, 0.08], "C165": [-2.97, 0.81, -0.02], "C151": [-0.83, 3.03, 0.1], "C131": [0.45, 1.79, -2.55], "C155": [0.86, -3.08, 0.05], "N189": [-0.31, -1.96, 2.59], "O238": [0.8, -0.01, 4.12]}}, "change of HSE06's formation energy in a cell of twice the area, eV": -0.04, "higher_forms_without_the_electronic_search": {"HSE06": [{"eV_higher": 0.2, "net_spin_moment_mu_B": 1, "new_bonds_angstrom": {"Si141–O255": 1.82, "Si171–O255": 1.98, "Si172–O255": 1.85, "Si174–Si195": 2.46}, "broken_bonds_angstrom": {"Si174–O255": 2.74, "Si195–O255": 2.86}}], "r²SCAN": [{"eV_higher": 0.17, "net_spin_moment_mu_B": 1, "new_bonds_angstrom": {"Si141–O255": 1.82, "Si171–O255": 1.98, "Si172–O255": 1.86, "Si174–Si195": 2.46}, "broken_bonds_angstrom": {"Si174–O255": 2.74, "Si195–O255": 2.87}}, {"eV_higher": 0.3, "net_spin_moment_mu_B": 1, "new_bonds_angstrom": {"Si141–O255": 1.8, "Si172–O255": 1.85, "Si174–Si195": 2.48}, "broken_bonds_angstrom": {"Si195–O255": 2.9}}, {"eV_higher": 0.43, "net_spin_moment_mu_B": 1, "new_bonds_angstrom": {"Si141–Si174": 2.62}}]}}, {"charge": "0", "formation_energy_eV": {"HSE06": 4.12, "HISS": 4.54, "r²SCAN": 4.18}, "in_HSE06": {"net_spin_moment_mu_B": 0, "atoms": [{"atom": "Si174", "bonds_angstrom": {"O255": 1.647, "C161": 1.872, "C162": 1.875, "Si141": 2.512}, "bond_angles_degrees": [100.7, 101.5, 106.0, 106.9, 114.5, 127.5], "iao_charge": 0.98, "iao_charge_in_the_clean_stack": 1.27}, {"atom": "Si141", "bonds_angstrom": {"C131": 1.879, "C128": 1.882, "C124": 1.972, "Si174": 2.512}, "bond_angles_degrees": [95.1, 95.3, 104.6, 105.0, 113.6, 142.6], "iao_charge": 0.72, "iao_charge_in_the_clean_stack": 1.06}, {"atom": "Si172", "bonds_angstrom": {"N185": 1.761, "C165": 1.855, "C151": 1.993}, "bond_angles_degrees": [105.9, 112.6, 114.7], "iao_charge": 0.87, "iao_charge_in_the_clean_stack": 1.17}, {"atom": "Si171", "bonds_angstrom": {"N189": 1.758, "C153": 1.843, "C155": 1.94}, "bond_angles_degrees": [106.7, 108.7, 116.5], "iao_charge": 0.84, "iao_charge_in_the_clean_stack": 1.16}], "distances_across_the_defect_angstrom": {"Si174–Si141": 2.51, "Si172–Si171": 2.96, "Si174–Si172": 3.12, "Si174–Si171": 3.19, "Si141–Si172": 3.23, "Si141–Si171": 3.29}, "new_bonds_angstrom": {"Si141–Si174": 2.51}, "largest_move_of_a_host_atom_angstrom": {"within 5 Å": 0.53, "beyond": 0.19}, "localised_orbitals": [{"eV": 0.88, "spin": "both", "filling": 1.0, "share_on_the_near_atoms": 0.82, "largest_shares": {"Si171": 0.17, "Si172": 0.15, "Si174": 0.1, "Si141": 0.09}}, {"eV": 3.18, "spin": "both", "filling": 0.0, "share_on_the_near_atoms": 0.74, "largest_shares": {"Si172": 0.2, "Si171": 0.17, "C151": 0.07, "Si141": 0.06}}], "included_correction_for_periodic_images_eV": 0.0, "near_atoms_angstrom": {"Si174": [1.64, 0.48, 0.21], "Si141": [0.23, 0.08, -1.83], "Si172": [-1.36, 1.11, 0.78], "Si171": [-0.57, -1.75, 0.79], "O255": [1.17, 0.37, 1.78], "Si195": [0.03, -0.1, 2.83], "C124": [-1.58, -0.45, -2.41], "C151": [-0.8, 2.9, 0.12], "C155": [0.79, -2.92, 0.06], "N185": [-1.37, 0.94, 2.53], "C161": [3.0, -0.79, -0.02], "C165": [-3.02, 0.78, 0.02], "N189": [-0.45, -1.77, 2.54], "C162": [2.17, 2.25, -0.08], "C128": [1.36, -1.24, -2.56], "C153": [-2.18, -2.3, 0.07], "C131": [0.49, 1.79, -2.57]}}, "change of HSE06's formation energy in a cell of twice the area, eV": -0.01, "higher_forms_without_the_electronic_search": {"HSE06": [{"eV_higher": 0.21, "net_spin_moment_mu_B": 0, "new_bonds_angstrom": {"Si141–O255": 1.73, "Si172–O255": 1.78, "Si174–Si195": 2.41}, "broken_bonds_angstrom": {"Si195–O255": 2.95}}], "r²SCAN": [{"eV_higher": 0.15, "net_spin_moment_mu_B": 0, "new_bonds_angstrom": {"Si141–O255": 1.73, "Si172–O255": 1.78, "Si174–Si195": 2.42}, "broken_bonds_angstrom": {"Si195–O255": 2.95}}, {"eV_higher": 0.51, "net_spin_moment_mu_B": 0, "new_bonds_angstrom": {"Si141–O255": 1.8, "Si171–O255": 1.97, "Si172–O255": 1.84, "Si174–Si195": 2.46}, "broken_bonds_angstrom": {"Si174–O255": 2.97, "Si195–O255": 2.86}}, {"eV_higher": 0.79, "net_spin_moment_mu_B": 0}, {"eV_higher": 0.82, "net_spin_moment_mu_B": 0, "new_bonds_angstrom": {"Si141–Si174": 2.37, "Si171–O255": 1.83, "Si172–Si174": 2.61}}, {"eV_higher": 0.94, "net_spin_moment_mu_B": 0, "new_bonds_angstrom": {"Si141–Si172": 2.4, "Si171–N185": 1.84, "Si174–N185": 1.86, "Si195–Si205": 2.49}, "broken_bonds_angstrom": {"N185–Si205": 3.4}}]}}, {"charge": "−1", "formation_energy_eV": {"HSE06": 6.93, "HISS": 7.74, "r²SCAN": 6.56}, "in_HSE06": {"net_spin_moment_mu_B": 1, "atoms": [{"atom": "Si174", "bonds_angstrom": {"O255": 1.651, "C161": 1.902, "C162": 1.908, "Si141": 2.408}, "bond_angles_degrees": [101.1, 103.0, 103.3, 103.7, 111.6, 133.7], "iao_charge": 0.95, "iao_charge_in_the_clean_stack": 1.27}, {"atom": "Si141", "bonds_angstrom": {"C131": 1.905, "C128": 1.915, "C124": 1.989, "Si174": 2.408}, "bond_angles_degrees": [96.4, 97.5, 102.6, 103.0, 111.3, 144.5], "iao_charge": 0.71, "iao_charge_in_the_clean_stack": 1.06}, {"atom": "Si172", "bonds_angstrom": {"N185": 1.796, "C165": 1.885, "C151": 1.956}, "bond_angles_degrees": [107.5, 107.7, 116.0], "iao_charge": 0.72, "iao_charge_in_the_clean_stack": 1.17}, {"atom": "Si171", "bonds_angstrom": {"N189": 1.792, "C153": 1.878, "C155": 1.921}, "bond_angles_degrees": [107.8, 109.0, 111.9], "iao_charge": 0.67, "iao_charge_in_the_clean_stack": 1.16}], "distances_across_the_defect_angstrom": {"Si174–Si141": 2.41, "Si174–Si172": 3.0, "Si174–Si171": 3.04, "Si141–Si172": 3.09, "Si172–Si171": 3.09, "Si141–Si171": 3.17}, "new_bonds_angstrom": {"Si141–Si174": 2.41}, "largest_move_of_a_host_atom_angstrom": {"within 5 Å": 0.44, "beyond": 0.14}, "hirshfeld_spins": {"Si172": 0.24, "Si171": 0.19, "Si174": 0.07, "Si141": 0.07}, "hyperfine_couplings_MHz": [{"atom": "Si172", "isotope": "Si-29", "isotropic": -393.0, "principal_values": [-459.5, -361.8, -357.5]}, {"atom": "Si171", "isotope": "Si-29", "isotropic": -297.1, "principal_values": [-353.1, -270.3, -267.8]}, {"atom": "C151", "isotope": "C-13", "isotropic": 72.1, "principal_values": [66.2, 66.5, 83.6]}, {"atom": "C155", "isotope": "C-13", "isotropic": 36.4, "principal_values": [30.9, 31.2, 47.1]}], "localised_orbitals": [{"eV": 1.59, "spin": "up", "filling": 1.0, "share_on_the_near_atoms": 0.82, "largest_shares": {"Si171": 0.17, "Si172": 0.13, "Si174": 0.11, "Si141": 0.1}}, {"eV": 1.9, "spin": "down", "filling": 1.0, "share_on_the_near_atoms": 0.83, "largest_shares": {"Si171": 0.19, "Si172": 0.14, "Si174": 0.1, "Si141": 0.09}}, {"eV": 2.43, "spin": "up", "filling": 1.0, "share_on_the_near_atoms": 0.82, "largest_shares": {"Si172": 0.22, "Si171": 0.19, "C151": 0.07, "Si141": 0.06}}, {"eV": 3.75, "spin": "down", "filling": 0.0, "share_on_the_near_atoms": 0.57, "largest_shares": {"Si172": 0.15, "Si171": 0.12, "Si141": 0.05, "Si174": 0.05}}], "included_correction_for_periodic_images_eV": 0.09, "near_atoms_angstrom": {"Si174": [1.56, 0.44, 0.21], "Si141": [0.21, 0.07, -1.75], "Si172": [-1.3, 1.2, 0.69], "Si171": [-0.47, -1.77, 0.73], "O255": [1.26, 0.37, 1.83], "Si195": [0.05, -0.12, 2.79], "C124": [-1.59, -0.45, -2.4], "N185": [-1.33, 0.92, 2.47], "C161": [2.99, -0.8, -0.01], "C162": [2.15, 2.23, -0.07], "C165": [-3.01, 0.81, 0.02], "N189": [-0.41, -1.8, 2.52], "C155": [0.83, -3.01, 0.05], "C151": [-0.84, 3.02, 0.12], "C153": [-2.15, -2.28, 0.07], "C128": [1.35, -1.25, -2.55], "C131": [0.48, 1.78, -2.55]}}, "change of HSE06's formation energy in a cell of twice the area, eV": 0.0, "higher_forms_without_the_electronic_search": {"r²SCAN": [{"eV_higher": 0.57, "net_spin_moment_mu_B": 1, "new_bonds_angstrom": {"Si141–O255": 1.65, "Si172–O255": 1.67, "Si174–Si195": 2.51}, "broken_bonds_angstrom": {"Si174–O255": 2.8, "Si195–O255": 2.99}}, {"eV_higher": 0.64, "net_spin_moment_mu_B": 1, "new_bonds_angstrom": {"Si141–Si174": 2.52}}]}}, {"charge": "−2", "formation_energy_eV": {"HSE06": 10.05, "HISS": 11.38, "r²SCAN": 9.25}, "in_HSE06": {"net_spin_moment_mu_B": 0, "atoms": [{"atom": "Si174", "bonds_angstrom": {"O255": 1.716, "C162": 2.177, "C161": 2.187, "Si141": 2.365, "Si172": 2.469, "Si171": 2.521}, "iao_charge": 0.66, "iao_charge_in_the_clean_stack": 1.27}, {"atom": "Si141", "bonds_angstrom": {"C128": 1.899, "C131": 1.902, "C124": 1.955, "Si174": 2.365}, "bond_angles_degrees": [101.3, 101.8, 104.7, 105.8, 113.3, 130.0], "iao_charge": 0.67, "iao_charge_in_the_clean_stack": 1.06}, {"atom": "Si172", "bonds_angstrom": {"N185": 1.819, "C151": 1.923, "C165": 1.963, "Si174": 2.469}, "bond_angles_degrees": [98.3, 100.5, 103.8, 104.5, 122.1, 129.8], "iao_charge": 0.7, "iao_charge_in_the_clean_stack": 1.17}, {"atom": "Si171", "bonds_angstrom": {"N189": 1.809, "C155": 1.894, "C153": 1.937, "Si174": 2.521}, "bond_angles_degrees": [99.4, 102.3, 105.8, 108.3, 112.9, 128.0], "iao_charge": 0.68, "iao_charge_in_the_clean_stack": 1.16}], "distances_across_the_defect_angstrom": {"Si174–Si141": 2.36, "Si174–Si172": 2.47, "Si174–Si171": 2.52, "Si172–Si171": 3.2, "Si141–Si172": 3.2, "Si141–Si171": 3.23}, "new_bonds_angstrom": {"Si141–Si174": 2.36, "Si171–Si174": 2.52, "Si172–Si174": 2.47}, "largest_move_of_a_host_atom_angstrom": {"within 5 Å": 0.73, "beyond": 0.14}, "localised_orbitals": [{"eV": 2.07, "spin": "both", "filling": 1.0, "share_on_the_near_atoms": 0.83, "largest_shares": {"Si141": 0.18, "Si174": 0.15, "Si171": 0.13, "O255": 0.07}}, {"eV": 2.52, "spin": "both", "filling": 1.0, "share_on_the_near_atoms": 0.82, "largest_shares": {"Si172": 0.19, "Si171": 0.14, "Si174": 0.13, "C161": 0.07}}], "included_correction_for_periodic_images_eV": 0.37, "near_atoms_angstrom": {"Si174": [1.06, 0.31, 0.32], "Si141": [0.19, 0.06, -1.86], "Si172": [-1.15, 1.32, 0.75], "Si171": [-0.3, -1.77, 0.76], "O255": [1.38, 0.38, 2.01], "Si195": [0.12, -0.12, 2.86], "C124": [-1.6, -0.44, -2.46], "N185": [-1.28, 0.93, 2.52], "C161": [2.91, -0.81, -0.01], "C153": [-2.06, -2.21, 0.08], "C162": [2.08, 2.19, -0.06], "C165": [-2.92, 0.84, 0.04], "N189": [-0.37, -1.8, 2.57], "C131": [0.47, 1.79, -2.58], "C128": [1.36, -1.25, -2.59], "C155": [0.87, -3.07, 0.04], "C151": [-0.85, 3.11, 0.12]}}, "change of HSE06's formation energy in a cell of twice the area, eV": -0.08, "higher_forms_without_the_electronic_search": {"r²SCAN": [{"eV_higher": 0.23, "net_spin_moment_mu_B": 0, "new_bonds_angstrom": {"Si141–Si172": 2.6, "Si141–Si174": 2.32}}, {"eV_higher": 0.76, "net_spin_moment_mu_B": 0, "new_bonds_angstrom": {"Si141–Si174": 2.36, "Si168–Si171": 2.31}, "broken_bonds_angstrom": {"C155–Si168": 2.84}}]}}], "to_add_to_HSE06's_formation_energies_eV": {"with C from 4H-SiC that is in equilibrium with the element Si": -0.55}, "charges_tried_and_not_held": {"r²SCAN": {"+4": "a hole lay in the stack's own filled states, wholly or in part", "+3": "a hole lay in the stack's own filled states, wholly or in part"}}, "agreement_of_the_functionals": {"formation_energies_of_one_sign": "5 of 5"}, "run_times": ["r²SCAN relaxation in our DFT code, 19 runs (282 to 283 atoms): 42 to 649 s each on 16 vCPUs (AMD EPYC, Intel Xeon).", "search of the defect's forms with the learned potential PET-MAD, 2 runs (282 atoms): 483 to 541 s each on 16 vCPUs (AMD EPYC, Intel Xeon).", "r²SCAN single point with a search for lower states in our DFT code (283 atoms): 96 s on 16 vCPUs (AMD EPYC).", "r²SCAN rough single points on the proposed forms in our DFT code, 8 runs (282 atoms): 84 to 201 s each on 16 vCPUs (AMD EPYC, AMD EPYC 9755, Intel Xeon Platinum 8375C, Intel Xeon Platinum 8488C).", "r²SCAN relaxation in our DFT code, 30 runs (282 to 283 atoms): 10 to 26 s each on one H100.", "relaxations with a learned potential, and not DFT, 10 runs (282 atoms): 8 to 12 s each on one shared H100.", "r²SCAN single point with a search for lower states in our DFT code, 5 runs (282 atoms): 11 to 24 s each on one H100.", "HSE06 relaxation in our DFT code (283 atoms): 272 s on 16 vCPUs (AMD EPYC).", "HSE06 single point with a search for lower states in our DFT code, 13 runs (282 to 283 atoms): 30 to 143 s each on one H100.", "HSE06 relaxation in our DFT code, 12 runs (282 to 565 atoms): 14 to 68 s each on one H100.", "HISS single point with a search for lower states in our DFT code, 5 runs (282 atoms): 46 to 63 s each on one H100.", "HISS single point with a search for lower states in our DFT code (283 atoms): 56 s on one H200.", "TASK single point with a search for lower states in our DFT code, 5 runs (282 atoms): 11 to 23 s each on one H100.", "TASK single point with a search for lower states in our DFT code (283 atoms): 86 s on 16 vCPUs (AMD EPYC).", "HSE06 relaxation in our DFT code (566 atoms): 36 s on one H200."]}